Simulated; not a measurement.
{"formula": "WMn3B4", "space_group": "Pm", "property": "orbital make-up of the electronic states", "method": {"name": "r²SCAN, with Löwdin's projections of the states", "program": "our DFT code", "known_error": "In our tests on 61 crystals, our DFT code and VASP agreed within 0.05 eV on a centre and 1 point on a share nine times in ten, but another choice of orbitals often changes a share by 10 to 60% of itself, and typically moves a centre by 0.1 eV, or by 0.3 for an early metal's d and 0.7 for a metal's p."}, "notes": ["Our DFT code projects the states on free atoms' orbitals, made orthogonal by Löwdin's method, and our own script averages over energy, so counts and shares are approximate.", "A shell's centre is the mean energy of the middle 80% of its filled states, over all its element's atoms, and its marks are the means around their 10% and 90% points. Its count includes its share of the bonds, so a formally empty shell has one too.", "Energies are from the Fermi level, and states are counted down to −12 eV, or −17 for W 5d and B 2p. A shell may have gaps between its marks, so its centre is a mean and needn't be a level. Weight in a distant band can pull a mark far out, and the centre too.", "Densities of states are of both spins, and are converged to about 5%, except beside narrow peaks and in dips. Those at the Fermi level are averaged over about 0.1 eV, so beside a steep edge they take in its tail.", "The rest of the states lies in shells that aren't named, such as most elements' outer s, or in no orbital, as between the atoms. Most metals' empty p shells aren't projected on, so their neighbours' counts and shares take in part of that weight.", "These states are calculated without spin–orbit coupling, which would split W 5d.", "The remaining notes are on the crystal's structure and ground state.", "r²SCAN can give a metal moments that are too large, or that the real one lacks, and can choose the wrong order."], "structure": {"cell": {"a": 4.282, "b": 2.997, "c": 5.645, "beta": 90.34}, "sites": [["W", "1a", 0, 0, 0], ["Mn", "1a", 0.2521, 0, 0.4985], ["Mn", "1b", 0.4949, 0.5, 0.1523], ["Mn", "1b", 0.7514, 0.5, 0.6476], ["B", "1a", 0.4946, 0, 0.852], ["B", "1a", 0.7574, 0, 0.3655], ["B", "1b", 0.2789, 0.5, 0.7826], ["B", "1b", 0.9787, 0.5, 0.3024]], "relaxed_in": "r²SCAN", "starting_structure": "a calculated one from the Materials Project"}, "values": {"filled_shells": {"W 5d": {"electrons_per_atom": 5.0, "centre_eV": -3.87, "lower_mark_eV": -8.1, "upper_mark_eV": -0.9}, "Mn 3d": {"electrons_per_atom": 5.7, "centre_eV": -2.63, "lower_mark_eV": -5.5, "upper_mark_eV": -0.8}, "B 2p": {"electrons_per_atom": 2.7, "centre_eV": -5.26, "lower_mark_eV": -9.7, "upper_mark_eV": -2.2}}, "states_at_the_fermi_level_per_eV_per_atom": 0.23, "mean_states_per_eV_per_atom_in_ranges_from_the_fermi_level": {"−1.5 to 0 eV": 0.57, "−0.3 to 0 eV": 0.25, "0 to 0.3 eV": 0.29, "0 to 1.5 eV": 0.37}, "shares_at_the_fermi_level_percent": {"Mn 3d": 64, "W 5d": 18, "B 2p": 14, "the rest": 4}, "states_at_the_fermi_level_per_eV_per_atom_of_its_element": {"W 5d": 0.33, "Mn 3d": 0.4, "B 2p": 0.067}}, "ground_state": {"method": "r²SCAN", "program": "our DFT code", "energy_above_hull_meV_per_atom": 16, "magnetic_order": "ferromagnetic"}, "notes_on_the_results": {"notes": ["Within 1.5 eV of the Fermi level the density of states, per eV and atom and averaged over about 0.1 eV, is highest (0.95) at −1.40 eV. It stays above half of that from −2.12 to −0.48 eV, which reaches beyond those 1.5 eV. Within 1.5 eV of the Fermi level it is lowest (0.22) at −0.05 eV."]}, "run_times": {"this_property": ["Our DFT code, r²SCAN single point with density of states (8 atoms, 672 k-points, 3,960-point k-mesh for the density of states, spin-polarised): 73 s on 16 vCPUs (AMD EPYC)."]}}